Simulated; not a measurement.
{"formula": "Mn4Si7", "space_group": "P-4c2", "property": "magnetic ground state among collinear orders", "method": {"name": "r²SCAN", "program": "dft", "known_error": "On insulators without a U in our tests, it told rightly whether a magnet has a net moment or is an antiferromagnet in 124 of 135, missed measured ordered moments by 0.4 μB on average, and gave an order to 9 of 22 that really have none. Its competing phases and elements may have used one too. Put on one zero, their energies agreed within 0.13 meV per atom in nine of ten, but about one magnetic run in fifty ended in another state."}, "notes": ["The moments are spins alone, and a site's is that within a sphere whose radius is about 0.4 of its atom's shortest bond.", "A label such as Mn1 counts that element's sites, in the structure's order.", "A real form can lie above another if it is made at high pressure or temperature. DFT can also misrank two forms, as r²SCAN puts rutile above anatase, and hcp Co above bcc.", "In an intermetallic compound, boride, carbide or silicide of a transition metal, the gap in r²SCAN can be too wide as well as too narrow."], "caution": "Some of these results are doubtful; see the notes after them.", "structure": {"cell": {"a": 5.463, "c": 17.193}, "sites": [["Mn", "2a", 0, 0, 0.25], ["Mn", "2c", 0, 0, 0], ["Mn", "4h", 0.5, 0.5, 0.1303], ["Mn", "4i", 0, 0.5, 0.0651], ["Mn", "4i", 0, 0.5, 0.3086], ["Si", "4e", 0.3339, 0.3339, 0.25], ["Si", "8j", 0.1593, 0.3219, 0.6827], ["Si", "8j", 0.1561, 0.1977, 0.3868], ["Si", "8j", 0.2282, 0.3462, 0.9604]], "relaxed_in": "r²SCAN", "starting_structure": "a measured one from the Crystallography Open Database"}, "values": {"magnetic_order": "ferrimagnetic", "kind_of_order_is_decided_in_this_method": true, "net_moment_μB_per_formula_unit": 0.0, "site_moments_μB": {"Mn1": 0.67, "Mn2": 0.57, "Mn3": 0.53, "Mn4": -0.54, "Mn5": -0.61}, "list_of_orders": [{"order": "the ground state's order (spins opposed in all of the Mn1–Mn5 pairs at 2.91 Å, all of the Mn2–Mn4 pairs at 2.95 Å, all of the Mn3–Mn4 pairs at 2.95 Å, none of the Mn1–Mn2 pairs at 4.30 Å and all of the Mn3–Mn4 pairs at 4.33 Å)", "energy_meV_per_magnetic_atom": 0}, {"order": "spins opposed in all of the Mn1–Mn5 pairs at 2.91 Å, all of the Mn2–Mn4 pairs at 2.95 Å, all of the Mn3–Mn4 pairs at 2.95 Å, none of the Mn1–Mn2 pairs at 4.30 Å and half of the Mn3–Mn4 pairs at 4.33 Å (0.2 to 0.5 μB on only 94% of the Mn)", "energy_meV_per_magnetic_atom": 1.4}, {"order": "spins opposed in all of the Mn1–Mn5 pairs at 2.91 Å and all of the Mn3–Mn4 pairs at 2.95 Å (0.2 μB on only 44% of the Mn)", "energy_meV_per_magnetic_atom": 2.3}]}, "ground_state": {"method": "r²SCAN", "program": "dft", "energy_above_hull_meV_per_atom": 18}, "notes_on_the_results": {"notes": ["By their coarse meshes of k-points, the list's energies can be several meV off.", "The crystal lies 18 meV per atom above another structure of this formula, one from our own calculations in space group C2/m.", "Spins are opposed in all of the Mn1–Mn5 pairs at 2.91 Å and in all of the Mn3–Mn5 pairs at 2.93 Å.", "This is the lowest state found from 85 collinear starts. The list's distances and energies, per Mn, are from rougher runs with fewer k-points, on the structure relaxed from parallel spins. Some spins of a parallel start turned over by themselves, so there is no relaxed parallel state to compare with. The list leaves out further states, from +2.3 up."]}}